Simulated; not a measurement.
{"formula": "Sc2ZrRu", "space_group": "Immm", "property": "plasma frequency and Fermi velocity", "method": {"name": "r²SCAN", "program": "The DFT code and BoltzTraP2 26.3.1", "known_error": "In our tests on 28 metals, its plasma frequencies missed the measured ones by 13% in the median and were mostly too high, most of all in the magnets Fe and FeSn, at 1.7 and 2.6 times the measured."}, "notes": ["BoltzTraP2 interpolated the bands from 408 irreducible k-points. The sums over the Fermi surface are at 300 K, without spin–orbit coupling. The plasma frequency is Drude's, unscreened. All electrons are taken to have one mean free path λ, which isn't calculated. Correlations that make electrons heavier are left out."], "values": {"plasma_frequency_eV": 3.98, "rms_fermi_velocity_1e5_m_per_s": 4.33, "resistivity_times_mean_free_path_1e-16_ohm_m2": 14.0, "lowest_plasma_frequency_eV": 3.57, "highest_plasma_frequency_eV": 4.21, "resistivity_times_mean_free_path_along_best_axis_1e-16_ohm_m2": 11.8, "resistivity_times_mean_free_path_along_worst_axis_1e-16_ohm_m2": 17.4}, "structure": {"cell": {"a": 3.309, "b": 4.812, "c": 10.069}, "sites": [["Sc", "4i", 0, 0, 0.2903], ["Zr", "2b", 0, 0.5, 0.5], ["Ru", "2d", 0.5, 0, 0.5]], "relaxed_in": "r²SCAN", "starting_structure": "a calculated one from the Alexandria database"}, "ground_state": {"method": "r²SCAN", "program": "dft", "energy_above_hull_meV_per_atom": 32, "magnetic_order": "none"}, "notes_on_the_results": {"notes": ["The plasma frequency is 4.21 eV along b, 4.13 along a and 3.57 along c, with a root mean square of 3.98. On their own k-mesh, these sums have 0.65 states per eV and atom at the Fermi level.", "The resistivity times λ is 11.8 × 10⁻¹⁶ Ω m² along b, 13.8 along a and 17.4 along c, with a harmonic mean of 14.0."]}, "run_times": {"this_property": ["r²SCAN single point with band energies, 3 runs (4 atoms, 540 k-points): from 10 s (bands at 159 k-points) to 22 s (bands at 320 k-points) on 4 vCPUs (Intel Xeon), summing to 44 s.", "BoltzTraP2, band interpolation and Boltzmann transport, 2 runs (4 atoms, 4 bands): 5 s (159 irreducible k-points) and 6 s (408 irreducible k-points) on 4 vCPUs (AMD EPYC).", "Together these used 3.7 vCPU-minutes."]}}